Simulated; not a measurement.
{"formula": "NbRhS4", "space_group": "Pmn2_1", "property": "relaxed structure and formation energy", "method": {"name": "r²SCAN+rVV10", "program": "dft", "known_error": "On layered crystals in our tests, it missed measured formation enthalpies by 0.08 eV per atom and volumes by 1.9% on average. Its competing phases and elements may have used one too. Put on one zero, their energies agreed within 0.13 meV per atom in nine of ten, but about one magnetic run in fifty ended in another state."}, "notes": ["A learned potential took the relaxation's first steps, and DFT finished it. No distortion of lower symmetry was looked for, except any that an order of spins or orbitals brings, so the crystal may be unstable against one.", "The hull is built from a list of measured and predicted phases of these elements, in the same method. Most of those were relaxed by a learned potential and then loosely by DFT, which in a few left the potential's cell as it was.", "In our tests the cohesive energies of 22 transition metals missed by 0.4 eV per atom on average, and a compound carries its elements' errors in proportion.", "A label such as Rh1 counts that element's sites, in the structure's order.", "The formation energy is relative to fcc Rh, bcc Nb and orthorhombic S₈.", "Our list of phases has no other structure of this formula, so none was compared."], "caution": "Some of these results are doubtful; see the notes after them.", "structure": {"cell": {"a": 3.452, "b": 11.388, "c": 11.723}, "sites": [["Rh", "2a", 0, 0.0341, 0], ["Rh", "2a", 0, 0.2375, 0.4973], ["Nb", "2a", 0, 0.5522, 1.0007], ["Nb", "2a", 0, 0.7554, 0.4984], ["S", "2a", 0, 0.0577, 0.3948], ["S", "2a", 0, 0.1884, 0.862], ["S", "2a", 0, 0.3515, 0.1119], ["S", "2a", 0, 0.3905, 0.6369], ["S", "2a", 0, 0.5546, 0.3885], ["S", "2a", 0, 0.7017, 0.8659], ["S", "2a", 0, 0.8545, 0.1019], ["S", "2a", 0, 0.9065, 0.632]], "relaxed_in": "r²SCAN+rVV10", "before_relaxation": {"source": "a guess, made by putting other elements into another crystal's structure, and relaxing or resizing it with learned potentials", "space_group": "Pmn2_1", "cell": {"a": 3.469, "b": 11.335, "c": 12.632}, "sites": [["Rh", "2a", 0, 0.0259, 0], ["Rh", "2a", 0, 0.2479, 0.4917], ["Nb", "2a", 0, 0.542, 0.9964], ["Nb", "2a", 0, 0.7638, 0.4971], ["S", "2a", 0, 0.0641, 0.4023], ["S", "2a", 0, 0.1803, 0.8696], ["S", "2a", 0, 0.3419, 0.1031], ["S", "2a", 0, 0.4013, 0.6234], ["S", "2a", 0, 0.5636, 0.3906], ["S", "2a", 0, 0.6932, 0.87], ["S", "2a", 0, 0.8423, 0.0897], ["S", "2a", 0, 0.9159, 0.6224]]}}, "values": {"formation_energy_eV_per_atom": -0.921, "energy_above_hull_meV_per_atom": 0, "cohesive_energy_eV_per_atom": 5.07, "band_gap_eV": 0.36, "gap_is_direct": false, "least_direct_gap_eV": 0.43, "density_g_per_cm3": 4.67, "volume_Å3_per_atom": 19.2, "magnetic_order": "none", "dimensions_of_bonding": 2, "is_polar": true, "nearest_neighbours_Å": {"Nb–S": 2.32, "Rh–S": 2.36}, "neighbours": {"Rh1 and Rh2": "6 S at 2.36 to 2.41 Å and 2 Nb at 2.95 Å [RhS₆ octahedron, angles 83 to 103°]", "Nb1 and Nb2": "6 S at 2.32 to 2.63 Å and 2 Rh at 2.95 Å [NbS₆ octahedron, uneven bonds, angles 81 to 104°]", "S1 and S7": "3 Rh at 2.36 to 2.37 Å", "S2 and S4": "1 Rh at 2.39 Å and 2 Nb at 2.44 Å", "S3 and S5": "3 Nb at 2.49 to 2.63 Å", "S6 and S8": "1 Nb at 2.32 to 2.33 Å and 2 Rh at 2.41 Å"}, "shortest_distances_of_other_pairs_Å": {"Rh–Rh": 3.45, "Nb–Nb": 3.45}, "lowest_mixture_of_other_formulas": [{"formula": "RhNb4S8", "space_group": "P6_3/mmc", "share_of_atoms": 0.542, "formation_energy_eV_per_atom": -1.242, "structure_is_by_analogy": true}, {"formula": "Rh3S8", "space_group": "P2_1/c", "share_of_atoms": 0.458, "formation_energy_eV_per_atom": -0.525, "structure_is_by_analogy": true}], "energy_above_that_mixture_meV_per_atom": -8}, "notes_on_the_results": {"notes": ["With a gap as narrow as this crystal's, r²SCAN+rVV10 can put the wrong valley lowest, as it does in Ge.", "Through its 6 S, each Rh shares edges with 4 Rh and 2 Nb. Through its 6 S, each Nb shares edges with 2 Rh and 4 Nb.", "The strongest bonds, judged by their lengths, form layers, and the shortest contact between those is S–S at 3.47 Å.", "No moments survive from a start with parallel spins.", "The band gap is indirect, from a point near k = (0.08, 0.47, 0.02) to Γ. The least direct gap lies at Γ. Here k is in the reciprocal axes of the conventional cell.", "In r²SCAN+rVV10, a gap as narrow as this crystal's is often half the real one, or less."]}, "run_times": {"relaxation_and_ground_state": ["The learned potential PET-MAD, first guess at the structure, which DFT may not use (24 atoms): 13 s on 4 vCPUs (Intel Xeon).", "r²SCAN+rVV10 single point, 2 runs (24 atoms): 17 s (24 k-points, spin-polarised) and 19 s (96 k-points) on 16 vCPUs (AMD EPYC).", "r²SCAN+rVV10 relaxation, 2 runs (24 atoms): 21 s (96 k-points, 2 steps) and 31 s (40 k-points, 8 steps) on 16 vCPUs (AMD EPYC).", "r²SCAN+rVV10 single point with band energies, 3 runs (24 atoms, 48 k-points): from 14 s (bands at 17 k-points) to 24 s (bands at 62 k-points) on 16 vCPUs (AMD EPYC), summing to 56 s.", "Together these used 39 vCPU-minutes."]}}